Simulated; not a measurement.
{"step": "SiClF* → SiF* + Cl*", "face": "C49-TiSi₂(021)", "about": "Part of a network of reactions for the thermal atomic layer deposition of TiSi2 on itself. The slab was cut from the crystal at rev-vdW-DF2's lattice (a = 3.537, b = 13.585, c = 3.572 Å), and is 8.6 Å thick, with its lowest 56% of atoms held and Si outermost. In rev-vdW-DF2 it had the lowest surface energy, by only 0.1%, of 34 endings of 9 low-index faces that aren't polar, each in its smallest cell, at chemical potentials midway between those of the film's equilibria with its two neighbouring solids. In rev-vdW-DF2's tests of this slab with Cl, CO and an adatom, a finer k-mesh than the energies' moved an energy of adsorption by up to 0.010 eV (0.7%), a wider cell (where the site was the same) by 0.01 eV (0.8%), and more held layers by 0.04 eV (3.3%), where the percentages are of those energies' mean size. By rev-vdW-DF2's static energies this ending would take up more Si even at the film's Si-poor limit, so a lone fragment here binds to a face that would probably be partly covered. The solid TiSi2 of a cycle's reactions is the usual form, against which this one's static energy is -0.015 eV an atom in rev-vdW-DF2. The film is taken to be this form of the crystal, though it may grow in another, or be amorphous.", "method": "Plane-wave PAW DFT in our DFT code. rev-vdW-DF2 made the structures and vibrations, from starts that learned potentials proposed, and r²SCAN+rVV10, optB88-vdW and RPBE are single points on those structures. optB88-vdW is close kin to rev-vdW-DF2, so their agreement shows little, and RPBE has no dispersion, so it binds large fragments too weakly. A star marks what is adsorbed. Each fragment is alone in its cell on a clean face, where a film that grows is crowded and rough. Energies are electronic, with no zero-point energy unless they say so. The slab is Ti30Si60, with its lowest 50 atoms held, in a cell of 1.36 nm² by 25 Å, with a dipole correction. Its k-mesh is 2×2 shifted for structures and 3×3 for energies, which are extrapolated from a Gaussian smearing of 0.2 eV. Each energy had a search for lower electronic states. rev-vdW-DF2's also tested for a magnet, and the other methods have spin only where it found one. Wavenumbers are with the slab held still, so by the reduced mass the stretch of a bond to one of its atoms is too low, by up to about half where that atom is much the lighter. Reactants and products are each at their lowest found, and apart, from runs that aren't among those timed here. Atoms count as bonded within 1.22 times the sum of their covalent radii plus 0.1 Å, and hollows of different stacking aren't told apart.", "search": "The learned potential PET-MAD began 18 scans and 40 guesses with the bonds half made, and refined the lowest, which it also tried at 24 other places. Another learned potential climbed from 32 copies of the lowest tops. DFT tried 4 of the lowest paths, and a lower one may exist. Moves between sites and conformers are taken to be faster than the step. One calculator jumped between all these structures, which is the likely cause of any warning on its trajectory's energy.", "known_errors": ["Against 15 barriers of small molecules on Ru, Rh, Ir and NiAl, derived from measurements (three are those of functionals that match molecular beams, one of them RPBE), the mean absolute error was 0.41 eV (46% of the mean size) in rev-vdW-DF2, 0.50 (55%) in r²SCAN+rVV10, 0.35 (39%) in optB88-vdW and 0.16 (18%) in RPBE. On average rev-vdW-DF2 put the 7 from the gas 0.56 eV (77%) too low, the 5 splittings on the surface 0.29 eV (31%) too low and the 3 recombinations 0.28 eV (22%) too high. In rev-vdW-DF2, 29 differences between them of over 0.2 eV (0.87 on average) were 58% off, and 86% had the right sign. So rev-vdW-DF2 missed our pass mark (0.2 eV and 25%, with differences under 50% off and 85% right in sign). RPBE met it. Trends between faces are barely tested. No measured case had a halogen, a precursor or a large ligand, or was on Mo or a silicide.", "A random 162 steps were searched again on PET-MAD alone, about three times as hard and from another seed. In rev-vdW-DF2 its top was over 0.1 eV lower (about 14% of a typical barrier) in 24, and that much higher in 11. Only 10 of the lower ones were converged saddles that lead to the products, and those were at most 0.5 eV lower.", "As a test of the program alone, VASP made r²SCAN+rVV10 single points on the same structures for 1099 steps of smaller fragments without spin. Its barriers differed from our DFT code's by a mean 0.004 eV (0.6% of their mean size), and by at most 0.03."], "outcome": "The top is a saddle that was converged on DFT's forces, with a negative curvature along its mode. DFT relaxations from its two sides gave the structures before and after it. Those could stop at 0.05 eV/Å, so either may be a shelf and no true minimum.", "top_above_the_reactants_eV": {"rev-vdW-DF2": 0.5, "r²SCAN+rVV10": 0.72, "optB88-vdW": 0.56, "RPBE": 0.83, "range": "0.33 eV, 51% of their mean size (0.22 eV without RPBE)"}, "reaction_energy_eV": {"rev-vdW-DF2": -0.6, "r²SCAN+rVV10": -0.59, "optB88-vdW": -0.48, "RPBE": -0.39, "range": "0.21 eV, 41% of their mean size (0.12 eV without RPBE)", "signs": "agree"}, "rates": {"about": "By transition-state theory, at kT/h over the highest in free energy of the top and the two sides, with no tunnelling, diffusion or count of equivalent paths. Where two fragments meet, a constant is per site, and is to be multiplied by both coverages. The adsorbate's atoms vibrate harmonically on a rigid slab, with imaginary modes and those under 50 cm⁻¹ raised to that, which understates the entropy of what is loosely bound.", "°C": [200, 300, 400], "forward": {"rev-vdW-DF2_zero_point_change_to_the_top_eV": -0.02, "rev-vdW-DF2_prefactor_over_the_top_at_300_°C_per_s": "2.4e+12", "log10_rate_constant_per_s": {"rev-vdW-DF2": [7.2, 8.1, 8.8], "r²SCAN+rVV10": [4.9, 6.3, 7.2], "optB88-vdW": [6.6, 7.6, 8.3], "RPBE": [3.7, 5.3, 6.3], "range": [3.5, 2.8, 2.5], "range_without_RPBE": [2.3, 1.8, 1.6]}}, "backward": {"rev-vdW-DF2_zero_point_change_to_the_top_eV": -0.01, "rev-vdW-DF2_prefactor_over_the_top_at_300_°C_per_s": "4.8e+12", "log10_rate_constant_per_s": {"rev-vdW-DF2": [1.1, 3.1, 4.5], "r²SCAN+rVV10": [-1.1, 1.3, 3.0], "optB88-vdW": [1.7, 3.6, 5.0], "RPBE": [-0.2, 2.0, 3.6], "range": [2.8, 2.3, 2.0], "range_without_RPBE": [2.8, 2.3, 2.0]}}}, "in_rev-vdW-DF2": {"apart": {"SiClF*": "Si to 2 Si", "Cl*": "Cl to 1 Si and 1 Ti", "SiF*": "Si to 4 Si and 2 Ti"}, "along_the_path": {"before": {"eV_against_the_top_on_the_structures_mesh": -0.05, "parting_Si2–Cl3_Å": 2.17, "bonded": "Si to 2 Si and 1 Ti; Cl to 1 Ti"}, "top": {"eV_against_the_top_on_the_structures_mesh": 0.0, "parting_Si2–Cl3_Å": 2.47, "bonded": "Si to 1 Si and 1 Ti; Cl to 1 Si and 1 Ti"}, "after": {"eV_against_the_top_on_the_structures_mesh": -1.05, "parting_Si2–Cl3_Å": 5.33, "bonded": "Si to 4 Si and 2 Ti; Cl to 1 Si and 1 Ti"}}, "at_the_top": {"bonds_to_the_slab_Å": {"Si2–Si(s)": [2.39], "Si2–Ti(s)": [2.45], "Cl3–Si(s)": [2.4], "Cl3–Ti(s)": [2.66]}, "own_bonds_Å": {"F1–Si2": 1.61, "Si2–Cl3": 2.47}, "bader_charge_e": -0.55, "bader_charges_e": {"F1": -0.85, "Si2": 0.97, "Cl3": -0.67}, "work_function_eV": {"clean": 4.95, "with_it": 4.92}, "d_band_centre_of_the_bonded_atoms_when_clean_eV": 1.01, "largest_move_of_a_slab_atom_Å": 0.38, "wavenumbers_cm-1": "24i 80 105 124 169 198 242 266 838", "structure_Å": "F1 0.00 0.00 2.62; Si2 0.11 -0.15 1.02; Cl3 1.69 -2.03 1.27; Ti(s) 0.22 1.05 -1.11; Si(s) -1.65 -1.14 -0.24; Ti(s) 2.82 -1.30 -1.02; Si(s) 1.04 -3.40 -0.58"}}, "run_times": ["a search for a fragment's poses with the learned potential PET-MAD (93 atoms): 687 s on 16 vCPUs (Intel Xeon).", "a search for a step's saddles with the learned potential PET-MAD (93 atoms): 1,172 s on 16 vCPUs (Intel Xeon).", "rev-vdW-DF2 search for a saddle and its ends in our DFT code, with the learned potential PET-MAD choosing the steps, 2 runs (93 atoms): 577 to 845 s each on 16 vCPUs (AMD EPYC, Intel Xeon).", "rev-vdW-DF2 relaxation of a slab in our DFT code (90 atoms): 52 s on 16 vCPUs (Intel Xeon).", "rev-vdW-DF2 single point on a slab in our DFT code, with a search for lower electronic states, 3 runs (90 to 93 atoms): 31 to 689 s each on 16 vCPUs (AMD EPYC, Intel Xeon).", "r²SCAN+rVV10 single point on a slab in our DFT code, with a search for lower electronic states, 2 runs (90 to 93 atoms): 102 to 119 s each on 16 vCPUs (AMD EPYC).", "optB88-vdW single point on a slab in our DFT code, with a search for lower electronic states, 2 runs (90 to 93 atoms): 33 to 49 s each on 16 vCPUs (AMD EPYC).", "RPBE single point on a slab in our DFT code, with a search for lower electronic states, 2 runs (90 to 93 atoms): 34 to 44 s each on 16 vCPUs (AMD EPYC).", "searches for saddles and their ends with a learned potential, and not DFT (93 atoms): 19 s on one shared H100.", "rev-vdW-DF2 force constants of an adsorbate by finite differences in our DFT code (93 atoms): 190 s on 16 vCPUs (AMD EPYC)."]}